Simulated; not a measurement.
{"series": "H beside C on the Si site of 4H-SiC in a stack of nitrided SiO₂ on 4H-SiC(11-20), by its depth at interface 1, 4H-SiC(11-20) under nitrided SiO₂", "what_changes": "its depth, and with it the local bonds and strain, which differ from site to site", "about": "These values are gathered from the members' own records, and the series may have further members that aren't given here. A pair of members is compared in the methods that have both. The methods disagree on it if two put it in opposite orders, each by more than any stated margin, and it's otherwise too close to tell if one is within that margin. Signs are counted likewise. A percentage is null where the mean size is within the margin. Agreement between methods doesn't show that they're right.", "quantities": [{"quantity": "the binding energy against the free atoms or radicals, in eV, with the Fermi level at mid-gap in 4H-SiC", "methods_and_checks": ["Plane-wave PAW DFT, with waves that fade out about a cutoff of 510 eV and end at 561, the one k-point (¼, ¼, ¼) and 0.01 eV of Gaussian smearing. The meta-GGA r²SCAN and the screened hybrid HSE06 each relaxed all the atoms, at a fixed lattice. The learned potential PET-MAD proposed the forms. Each defect is in its lowest held charge, and a group such as OH is whole unless a note says otherwise. A layer's band edges are calculated apart, in the same functional on a k-mesh, and lined up by the potential at its inner atoms. They are the bulk material's, and lack a thin layer's confinement, though a monolayer's are those of the lone sheet. A crystal's have r²SCAN's shift from spin–orbit coupling, which nothing else has, and a glass's lie in the tails of its bands. Against 10 measured activation energies of H₂'s reaction with dangling bonds and of the H's loss, with zero-point terms, HSE06 was 0.35 eV off on average (16% of their size). That missed our marks, but beat predicting no change between like cases. The others' mean misses were: HISS 0.36 eV (17%), r²SCAN 0.39 eV (18%). At the Si and Ge of a channel, its barriers counted from H₂ in the gas were on average 0.33 eV too low (21%), and its energies to free an H atom 0.48 eV too high (18%). Some of the measured barriers count from H₂ dissolved in the oxide, which could move that first error by 0.1 eV (6%) either way. Those are all in Si, SiGe, SiC or SiO₂, and no other material's, passivant's or step's energy was checked. r²SCAN's anharmonic X–H stretches were on average 2.6% from 12 measured ones, some of them on free surfaces. That failed our check, as it did no better between like cases than predicting no change. Against 10 measured levels of dangling bonds at Si and SiC under SiO₂, HSE06 was 0.58 eV off on average (28% of the gap). That failed our check, as it did no better between like cases than predicting no change. On Si its +1/0 levels were on average 0.31 eV too low (28%), and its 0/−1 levels 0.13 eV too high (12%). On SiC those of a C adatom over a second-layer C, which may not be the measured centre, were 2.01 eV too high (62%). On the hollow site, which was tried afterwards, its +1/0 level was 0.43 eV too low (13%), and its 0/−1 level 0.92 eV too high (28%). Against 46 measured levels of main-group defects in bulk crystals, placed in the middle of such stacks' channels, HSE06 gave a value for 43, and was 0.13 eV off on average (7% of the gap). That missed our marks, but beat predicting no change between like cases. Against 24 measured levels of transition metals placed likewise, HSE06 was 0.18 eV off on average (13% of the gap). That passed our check. Against 9 measured levels in insulators, which are less surely assigned, HSE06 gave a value for 7, and was 0.54 eV off on average (8% of the insulator's calculated gap), mostly too low. That missed our marks, but beat predicting no change between like cases. Against 36 measured valence offsets at insulators, HSE06 was 0.73 eV off on average (36% of their size), mostly too low. That missed our marks, but beat predicting no change between like cases. HSE06's isotropic hyperfine couplings were a median of 22% from 9 measured ones. That missed our marks, but beat predicting no change between like cases."], "members": [{"member": "at a depth of 0.9 Å (Si159, which was bonded to two N, one C and one O)", "note": "At mid-gap HSE06 has the charge 0 when bare, and +1 with the passivant. In HSE06's charge +1 and 0 the passivant isn't bonded to C252, as it is in the rest. A level between the two sorts moves the passivant, which may have a barrier.", "HSE06": 3.31, "HISS": 3.48, "r²SCAN": 3.24}, {"member": "at a depth of 2.3 Å (Si141, which was bonded to three C and one N)", "note": "At mid-gap HSE06 has the charge 0 when bare, and +1 with the passivant. In HSE06's charge +1 and 0 the passivant isn't bonded to C252, as it is in the rest. A level between the two sorts moves the passivant, which may have a barrier.", "HSE06": 2.51, "HISS": 2.55, "r²SCAN": 2.58}, {"member": "at a depth of 6.8 Å (Si95, which was bonded to four C)", "note": "In HSE06's charge +1 and 0 the passivant isn't bonded to C252, as it is in the rest. A level between the two sorts moves the passivant, which may have a barrier.", "HSE06": 1.5, "HISS": 1.58, "r²SCAN": 1.7}], "agreement": {"margin": 0.05, "all methods": {"on_each_member's_sign": {"agree": 3, "disagree": 0}, "on_each_pair's_order": {"agree": 3, "disagree": 0}}, "HISS against HSE06": {"on_each_member's_sign": {"agree": 3, "disagree": 0}, "on_each_pair's_order": {"agree": 3, "disagree": 0}, "mean_difference": 0.0967, "mean_absolute_difference_as_percent_of_the_mean_size": 4.0, "mean_absolute_difference_in_changes_between_members_as_percent_of_their_mean_size": 7.2}, "r²SCAN against HSE06": {"on_each_member's_sign": {"agree": 3, "disagree": 0}, "on_each_pair's_order": {"agree": 3, "disagree": 0}, "mean_difference": 0.0667, "mean_absolute_difference_as_percent_of_the_mean_size": 4.6, "mean_absolute_difference_in_changes_between_members_as_percent_of_their_mean_size": 14.9}}}, {"quantity": "the energy that passivation takes up, in eV, with atoms exchanged with their elements and the Fermi level at mid-gap in 4H-SiC", "methods_and_checks": ["Plane-wave PAW DFT, with waves that fade out about a cutoff of 510 eV and end at 561, the one k-point (¼, ¼, ¼) and 0.01 eV of Gaussian smearing. The meta-GGA r²SCAN and the screened hybrid HSE06 each relaxed all the atoms, at a fixed lattice. The learned potential PET-MAD proposed the forms. Each defect is in its lowest held charge, and a group such as OH is whole unless a note says otherwise. A layer's band edges are calculated apart, in the same functional on a k-mesh, and lined up by the potential at its inner atoms. They are the bulk material's, and lack a thin layer's confinement, though a monolayer's are those of the lone sheet. A crystal's have r²SCAN's shift from spin–orbit coupling, which nothing else has, and a glass's lie in the tails of its bands. Against 10 measured activation energies of H₂'s reaction with dangling bonds and of the H's loss, with zero-point terms, HSE06 was 0.35 eV off on average (16% of their size). That missed our marks, but beat predicting no change between like cases. The others' mean misses were: HISS 0.36 eV (17%), r²SCAN 0.39 eV (18%). At the Si and Ge of a channel, its barriers counted from H₂ in the gas were on average 0.33 eV too low (21%), and its energies to free an H atom 0.48 eV too high (18%). Some of the measured barriers count from H₂ dissolved in the oxide, which could move that first error by 0.1 eV (6%) either way. Those are all in Si, SiGe, SiC or SiO₂, and no other material's, passivant's or step's energy was checked. r²SCAN's anharmonic X–H stretches were on average 2.6% from 12 measured ones, some of them on free surfaces. That failed our check, as it did no better between like cases than predicting no change. Against 10 measured levels of dangling bonds at Si and SiC under SiO₂, HSE06 was 0.58 eV off on average (28% of the gap). That failed our check, as it did no better between like cases than predicting no change. On Si its +1/0 levels were on average 0.31 eV too low (28%), and its 0/−1 levels 0.13 eV too high (12%). On SiC those of a C adatom over a second-layer C, which may not be the measured centre, were 2.01 eV too high (62%). On the hollow site, which was tried afterwards, its +1/0 level was 0.43 eV too low (13%), and its 0/−1 level 0.92 eV too high (28%). Against 46 measured levels of main-group defects in bulk crystals, placed in the middle of such stacks' channels, HSE06 gave a value for 43, and was 0.13 eV off on average (7% of the gap). That missed our marks, but beat predicting no change between like cases. Against 24 measured levels of transition metals placed likewise, HSE06 was 0.18 eV off on average (13% of the gap). That passed our check. Against 9 measured levels in insulators, which are less surely assigned, HSE06 gave a value for 7, and was 0.54 eV off on average (8% of the insulator's calculated gap), mostly too low. That missed our marks, but beat predicting no change between like cases. Against 36 measured valence offsets at insulators, HSE06 was 0.73 eV off on average (36% of their size), mostly too low. That missed our marks, but beat predicting no change between like cases. HSE06's isotropic hyperfine couplings were a median of 22% from 9 measured ones. That missed our marks, but beat predicting no change between like cases."], "members": [{"member": "at a depth of 0.9 Å (Si159, which was bonded to two N, one C and one O)", "note": "At mid-gap HSE06 has the charge 0 when bare, and +1 with the passivant. In HSE06's charge +1 and 0 the passivant isn't bonded to C252, as it is in the rest. A level between the two sorts moves the passivant, which may have a barrier.", "HSE06": -1.05, "HISS": -1.22, "r²SCAN": -0.9}, {"member": "at a depth of 2.3 Å (Si141, which was bonded to three C and one N)", "note": "At mid-gap HSE06 has the charge 0 when bare, and +1 with the passivant. In HSE06's charge +1 and 0 the passivant isn't bonded to C252, as it is in the rest. A level between the two sorts moves the passivant, which may have a barrier.", "HSE06": -0.25, "HISS": -0.28, "r²SCAN": -0.25}, {"member": "at a depth of 6.8 Å (Si95, which was bonded to four C)", "note": "In HSE06's charge +1 and 0 the passivant isn't bonded to C252, as it is in the rest. A level between the two sorts moves the passivant, which may have a barrier.", "HSE06": 0.77, "HISS": 0.69, "r²SCAN": 0.64}], "agreement": {"margin": 0.05, "all methods": {"on_each_member's_sign": {"agree": 3, "disagree": 0}, "on_each_pair's_order": {"agree": 3, "disagree": 0}}, "HISS against HSE06": {"on_each_member's_sign": {"agree": 3, "disagree": 0}, "on_each_pair's_order": {"agree": 3, "disagree": 0}, "mean_difference": -0.0933, "mean_absolute_difference_as_percent_of_the_mean_size": 13.5, "mean_absolute_difference_in_changes_between_members_as_percent_of_their_mean_size": 7.7}, "r²SCAN against HSE06": {"on_each_member's_sign": {"agree": 3, "disagree": 0}, "on_each_pair's_order": {"agree": 3, "disagree": 0}, "mean_difference": 0.00667, "mean_absolute_difference_as_percent_of_the_mean_size": 13.5, "mean_absolute_difference_in_changes_between_members_as_percent_of_their_mean_size": 15.4}}}, {"quantity": "the level +1/0 with the passivant, in eV over the valence edge of 4H-SiC", "methods_and_checks": ["Plane-wave PAW DFT, with waves that fade out about a cutoff of 510 eV and end at 561, the one k-point (¼, ¼, ¼) and 0.01 eV of Gaussian smearing. The meta-GGA r²SCAN and the screened hybrid HSE06 each relaxed all the atoms, at a fixed lattice. The learned potential PET-MAD proposed the forms. Each defect is in its lowest held charge, and a group such as OH is whole unless a note says otherwise. A layer's band edges are calculated apart, in the same functional on a k-mesh, and lined up by the potential at its inner atoms. They are the bulk material's, and lack a thin layer's confinement, though a monolayer's are those of the lone sheet. A crystal's have r²SCAN's shift from spin–orbit coupling, which nothing else has, and a glass's lie in the tails of its bands. Against 10 measured activation energies of H₂'s reaction with dangling bonds and of the H's loss, with zero-point terms, HSE06 was 0.35 eV off on average (16% of their size). That missed our marks, but beat predicting no change between like cases. The others' mean misses were: HISS 0.36 eV (17%), r²SCAN 0.39 eV (18%). At the Si and Ge of a channel, its barriers counted from H₂ in the gas were on average 0.33 eV too low (21%), and its energies to free an H atom 0.48 eV too high (18%). Some of the measured barriers count from H₂ dissolved in the oxide, which could move that first error by 0.1 eV (6%) either way. Those are all in Si, SiGe, SiC or SiO₂, and no other material's, passivant's or step's energy was checked. r²SCAN's anharmonic X–H stretches were on average 2.6% from 12 measured ones, some of them on free surfaces. That failed our check, as it did no better between like cases than predicting no change. Against 10 measured levels of dangling bonds at Si and SiC under SiO₂, HSE06 was 0.58 eV off on average (28% of the gap). That failed our check, as it did no better between like cases than predicting no change. On Si its +1/0 levels were on average 0.31 eV too low (28%), and its 0/−1 levels 0.13 eV too high (12%). On SiC those of a C adatom over a second-layer C, which may not be the measured centre, were 2.01 eV too high (62%). On the hollow site, which was tried afterwards, its +1/0 level was 0.43 eV too low (13%), and its 0/−1 level 0.92 eV too high (28%). Against 46 measured levels of main-group defects in bulk crystals, placed in the middle of such stacks' channels, HSE06 gave a value for 43, and was 0.13 eV off on average (7% of the gap). That missed our marks, but beat predicting no change between like cases. Against 24 measured levels of transition metals placed likewise, HSE06 was 0.18 eV off on average (13% of the gap). That passed our check. Against 9 measured levels in insulators, which are less surely assigned, HSE06 gave a value for 7, and was 0.54 eV off on average (8% of the insulator's calculated gap), mostly too low. That missed our marks, but beat predicting no change between like cases. Against 36 measured valence offsets at insulators, HSE06 was 0.73 eV off on average (36% of their size), mostly too low. That missed our marks, but beat predicting no change between like cases. HSE06's isotropic hyperfine couplings were a median of 22% from 9 measured ones. That missed our marks, but beat predicting no change between like cases."], "members": [{"member": "at a depth of 0.9 Å (Si159, which was bonded to two N, one C and one O)", "note": "In HSE06's charge +1 and 0 the passivant isn't bonded to C252, as it is in the rest. A level between the two sorts moves the passivant, which may have a barrier.", "HSE06": 2.21, "HISS": 2.41, "TASK": 1.94, "r²SCAN": 1.76}, {"member": "at a depth of 2.3 Å (Si141, which was bonded to three C and one N)", "note": "In HSE06's charge +1 and 0 the passivant isn't bonded to C252, as it is in the rest. A level between the two sorts moves the passivant, which may have a barrier.", "HSE06": 1.71, "HISS": 1.89, "TASK": 1.45, "r²SCAN": 1.32}, {"member": "at a depth of 6.8 Å (Si95, which was bonded to four C)", "note": "In HSE06's charge +1 and 0 the passivant isn't bonded to C252, as it is in the rest. A level between the two sorts moves the passivant, which may have a barrier.", "HSE06": 1.49, "HISS": 1.69, "TASK": 1.25, "r²SCAN": 1.12}], "agreement": {"margin": 0.05, "HISS against HSE06": {"on_each_member's_sign": {"agree": 3, "disagree": 0}, "on_each_pair's_order": {"agree": 3, "disagree": 0}, "mean_difference": 0.193, "mean_absolute_difference_as_percent_of_the_mean_size": 10.7, "mean_absolute_difference_in_changes_between_members_as_percent_of_their_mean_size": 2.8}, "TASK against HSE06": {"on_each_member's_sign": {"agree": 3, "disagree": 0}, "on_each_pair's_order": {"agree": 3, "disagree": 0}, "mean_difference": -0.257, "mean_absolute_difference_as_percent_of_the_mean_size": 14.2, "mean_absolute_difference_in_changes_between_members_as_percent_of_their_mean_size": 4.2}, "r²SCAN against HSE06": {"on_each_member's_sign": {"agree": 3, "disagree": 0}, "on_each_pair's_order": {"agree": 3, "disagree": 0}, "mean_difference": -0.403, "mean_absolute_difference_as_percent_of_the_mean_size": 22.4, "mean_absolute_difference_in_changes_between_members_as_percent_of_their_mean_size": 11.1}}}, {"quantity": "the level 0/−1 with the passivant, in eV over the valence edge of 4H-SiC", "methods_and_checks": ["Plane-wave PAW DFT, with waves that fade out about a cutoff of 510 eV and end at 561, the one k-point (¼, ¼, ¼) and 0.01 eV of Gaussian smearing. The meta-GGA r²SCAN and the screened hybrid HSE06 each relaxed all the atoms, at a fixed lattice. The learned potential PET-MAD proposed the forms. Each defect is in its lowest held charge, and a group such as OH is whole unless a note says otherwise. A layer's band edges are calculated apart, in the same functional on a k-mesh, and lined up by the potential at its inner atoms. They are the bulk material's, and lack a thin layer's confinement, though a monolayer's are those of the lone sheet. A crystal's have r²SCAN's shift from spin–orbit coupling, which nothing else has, and a glass's lie in the tails of its bands. Against 10 measured activation energies of H₂'s reaction with dangling bonds and of the H's loss, with zero-point terms, HSE06 was 0.35 eV off on average (16% of their size). That missed our marks, but beat predicting no change between like cases. The others' mean misses were: HISS 0.36 eV (17%), r²SCAN 0.39 eV (18%). At the Si and Ge of a channel, its barriers counted from H₂ in the gas were on average 0.33 eV too low (21%), and its energies to free an H atom 0.48 eV too high (18%). Some of the measured barriers count from H₂ dissolved in the oxide, which could move that first error by 0.1 eV (6%) either way. Those are all in Si, SiGe, SiC or SiO₂, and no other material's, passivant's or step's energy was checked. r²SCAN's anharmonic X–H stretches were on average 2.6% from 12 measured ones, some of them on free surfaces. That failed our check, as it did no better between like cases than predicting no change. Against 10 measured levels of dangling bonds at Si and SiC under SiO₂, HSE06 was 0.58 eV off on average (28% of the gap). That failed our check, as it did no better between like cases than predicting no change. On Si its +1/0 levels were on average 0.31 eV too low (28%), and its 0/−1 levels 0.13 eV too high (12%). On SiC those of a C adatom over a second-layer C, which may not be the measured centre, were 2.01 eV too high (62%). On the hollow site, which was tried afterwards, its +1/0 level was 0.43 eV too low (13%), and its 0/−1 level 0.92 eV too high (28%). Against 46 measured levels of main-group defects in bulk crystals, placed in the middle of such stacks' channels, HSE06 gave a value for 43, and was 0.13 eV off on average (7% of the gap). That missed our marks, but beat predicting no change between like cases. Against 24 measured levels of transition metals placed likewise, HSE06 was 0.18 eV off on average (13% of the gap). That passed our check. Against 9 measured levels in insulators, which are less surely assigned, HSE06 gave a value for 7, and was 0.54 eV off on average (8% of the insulator's calculated gap), mostly too low. That missed our marks, but beat predicting no change between like cases. Against 36 measured valence offsets at insulators, HSE06 was 0.73 eV off on average (36% of their size), mostly too low. That missed our marks, but beat predicting no change between like cases. HSE06's isotropic hyperfine couplings were a median of 22% from 9 measured ones. That missed our marks, but beat predicting no change between like cases."], "members": [{"member": "at a depth of 0.9 Å (Si159, which was bonded to two N, one C and one O)", "note": "In HSE06's charge +1 and 0 the passivant isn't bonded to C252, as it is in the rest. A level between the two sorts moves the passivant, which may have a barrier.", "HSE06": 2.31, "HISS": 2.75, "TASK": 1.96, "r²SCAN": 1.92}, {"member": "at a depth of 2.3 Å (Si141, which was bonded to three C and one N)", "note": "In HSE06's charge +1 and 0 the passivant isn't bonded to C252, as it is in the rest. A level between the two sorts moves the passivant, which may have a barrier.", "HSE06": 2.53, "HISS": 2.93, "TASK": 2.22, "r²SCAN": 2.11}, {"member": "at a depth of 6.8 Å (Si95, which was bonded to four C)", "note": "In HSE06's charge +1 and 0 the passivant isn't bonded to C252, as it is in the rest. A level between the two sorts moves the passivant, which may have a barrier.", "HSE06": 2.63, "HISS": 3.05, "TASK": 2.37, "r²SCAN": 2.25}], "agreement": {"margin": 0.05, "HISS against HSE06": {"on_each_member's_sign": {"agree": 3, "disagree": 0}, "on_each_pair's_order": {"agree": 3, "disagree": 0}, "mean_difference": 0.42, "mean_absolute_difference_as_percent_of_the_mean_size": 16.9, "mean_absolute_difference_in_changes_between_members_as_percent_of_their_mean_size": 12.5}, "TASK against HSE06": {"on_each_member's_sign": {"agree": 3, "disagree": 0}, "on_each_pair's_order": {"agree": 3, "disagree": 0}, "mean_difference": -0.307, "mean_absolute_difference_as_percent_of_the_mean_size": 12.3, "mean_absolute_difference_in_changes_between_members_as_percent_of_their_mean_size": 28.1}, "r²SCAN against HSE06": {"on_each_member's_sign": {"agree": 3, "disagree": 0}, "on_each_pair's_order": {"agree": 3, "disagree": 0}, "mean_difference": -0.397, "mean_absolute_difference_as_percent_of_the_mean_size": 15.9, "mean_absolute_difference_in_changes_between_members_as_percent_of_their_mean_size": 12.5}}}]}